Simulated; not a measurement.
{"material": "amorphous Lu₀.₇Y₀.₃O₁.₅ on GaN", "family": "amorphous insulators on GaN and silicon carbide", "design": {"channel": "GaN", "host": "Lu", "guest": "Y", "share": 0.3, "nitrogen": 0}, "what": "one periodic stack of amorphous Lu₀.₇Y₀.₃O₁.₅ and GaN(0001), with two interfaces", "formula": "Ga120Lu28Y12H18N120O69", "method": "Quenched from the melt with the learned potential PET-MAD, and partly relaxed in r²SCAN with the channel's inner planes held. The barriers use this stack's line-up, HSE06 edges for the channel, and dielectric-dependent PBE0 edges for the vibrating glass. The channel is two mirrored halves, whose backs are capped with hydrogen and face each other across a gap.", "check_against_measurements": {"summary": "Barriers for holes were compared with 18 photoemission values from three groups, mostly of simple oxides on GaN. A change of insulator within one group's values was 0.63 eV off, against 1.03 eV for predicting no change, but among the metal oxides alone it was hardly better than predicting no change. Barriers for electrons failed the same check (1.6 eV off, no better than no change), and oxynitrides, the interface's own dipole and the other properties are unchecked.", "properties": {"barrier for holes": {"bar": "missed, with an error in a change of 0.63 eV, where 0.5 was allowed and predicting no change gives 1.03", "least_change_taken_as_resolved": "0.65 eV"}}, "failed": {"barrier for electrons": "an error in a change of 1.63 eV, against a bar of 0.50 and 1.60 for predicting no change"}}, "known_limit": "Against 12 measured cases on GaN and SiC, ten of this method's conduction edges were within about 0.8 eV, as often high as low. MgO's was about 3 eV too low, and that of an oxide of Al and Ti 1.5 eV too high. So a change in the barrier for electrons between insulators was no better than predicting none.", "caveats": ["By our own rule, a cell is partly crystallised if its cations' strongest Bragg peak is over half a perfect crystal's. Glassy ones have 0.15 to 0.4 of it, and some lie between.", "The hybrid's gaps of these glasses can miss those of real films by about 2 eV either way. Silica's is 9.9 eV against a measured 8.9 (Afanas'ev and Stesmans, 2000), and MgO's barriers on GaN are 2.3 eV for holes and 0.1 for electrons, against a measured 1.2 and 2.8 (Supardan and colleagues, 2019)."], "quench_ps": 13.8, "partly_crystallised": false, "strongest_bragg_peak_of_the_cations": 0.421, "barriers_ev": {"electrons": 1.514, "holes": 1.085}, "r2scan_gap_at_one_k_point_ev": 2.074, "largest_force_left_ev_angstrom": 0.565, "structure_from_learned_potential": {"lattice_angstrom": [[9.567, 5.524, 0.0], [-9.567, 5.524, 0.0], [0.0, 0.0, 45.365]], "sites_fractional": [["Ga", 0.0081, 0.5067, 0.6179], ["Ga", 0.173, 0.8439, 0.6191], ["Ga", 0.0055, 0.0113, 0.6186], ["Ga", 0.1743, 0.3385, 0.6158], ["Ga", 0.3406, 0.6731, 0.6182], ["Ga", 0.3397, 0.1729, 0.6215], ["Ga", 0.51, 0.5028, 0.6175], ["Ga", 0.6725, 0.8369, 0.62], ["Ga", 0.5027, 0.0021, 0.6172], ["Ga", 0.6702, 0.3366, 0.6164], ["Ga", 0.8464, 0.6774, 0.6197], ["Ga", 0.8383, 0.1738, 0.6187], ["N", 0.1736, 0.6759, 0.6048], ["N", 0.3382, 0.0073, 0.6047], ["N", 0.1754, 0.1712, 0.6041], ["N", 0.3438, 0.5077, 0.604], ["N", 0.5069, 0.8364, 0.6042], ["N", 0.5021, 0.3348, 0.6038], ["N", 0.6755, 0.6722, 0.6052], ["N", 0.8357, 0.0053, 0.6049], ["N", 0.6709, 0.1686, 0.6038], ["N", 0.8403, 0.5075, 0.6047], ["N", 0.0082, 0.8442, 0.6045], ["N", 0.0046, 0.3383, 0.604], ["Ga", 0.1678, 0.6683, 0.5614], ["Ga", 0.3336, 0.0014, 0.5616], ["Ga", 0.1683, 0.1664, 0.5613], ["Ga", 0.3351, 0.5014, 0.561], ["Ga", 0.5013, 0.8335, 0.5613], ["Ga", 0.4991, 0.3326, 0.5611], ["Ga", 0.6682, 0.6678, 0.5617], ["Ga", 0.8334, 0.0004, 0.5616], ["Ga", 0.6674, 0.1665, 0.561], ["Ga", 0.8344, 0.5016, 0.5614], ["Ga", 0.0011, 0.8348, 0.5615], ["Ga", 0.9999, 0.3336, 0.561], ["N", 0.0, 0.5, 0.5471], ["N", 0.1667, 0.8333, 0.5471], ["N", 0.0, 0.0, 0.5471], ["N", 0.1667, 0.3333, 0.5471], ["N", 0.3333, 0.6667, 0.5471], ["N", 0.3333, 0.1667, 0.5471], ["N", 0.5, 0.5, 0.5471], ["N", 0.6667, 0.8333, 0.5471], ["N", 0.5, 0.0, 0.5471], ["N", 0.6667, 0.3333, 0.5471], ["N", 0.8333, 0.6667, 0.5471], ["N", 0.8333, 0.1667, 0.5471], ["Ga", 0.0, 0.5, 0.504], ["Ga", 0.1667, 0.8333, 0.504], ["Ga", 0.0, 0.0, 0.504], ["Ga", 0.1667, 0.3333, 0.504], ["Ga", 0.3333, 0.6667, 0.504], ["Ga", 0.3333, 0.1667, 0.504], ["Ga", 0.5, 0.5, 0.504], ["Ga", 0.6667, 0.8333, 0.504], ["Ga", 0.5, 0.0, 0.504], ["Ga", 0.6667, 0.3333, 0.504], ["Ga", 0.8333, 0.6667, 0.504], ["Ga", 0.8333, 0.1667, 0.504], ["N", 0.1667, 0.6667, 0.4899], ["N", 0.3333, 1.0, 0.4899], ["N", 0.1667, 0.1667, 0.4899], ["N", 0.3333, 0.5, 0.4899], ["N", 0.5, 0.8333, 0.4899], ["N", 0.5, 0.3333, 0.4899], ["N", 0.6667, 0.6667, 0.4899], ["N", 0.8333, 1.0, 0.4899], ["N", 0.6667, 0.1667, 0.4899], ["N", 0.8333, 0.5, 0.4899], ["N", 0.0, 0.8333, 0.4899], ["N", 1.0, 0.3333, 0.4899], ["Ga", 0.1667, 0.6667, 0.4467], ["Ga", 0.3333, 1.0, 0.4467], ["Ga", 0.1667, 0.1667, 0.4467], ["Ga", 0.3333, 0.5, 0.4467], ["Ga", 0.5, 0.8333, 0.4467], ["Ga", 0.5, 0.3333, 0.4467], ["Ga", 0.6667, 0.6667, 0.4467], ["Ga", 0.8333, 1.0, 0.4467], ["Ga", 0.6667, 0.1667, 0.4467], ["Ga", 0.8333, 0.5, 0.4467], ["Ga", 0.0, 0.8333, 0.4467], ["Ga", 1.0, 0.3333, 0.4467], ["N", 0.0, 0.5, 0.4326], ["N", 0.1667, 0.8333, 0.4326], ["N", 0.0, 0.0, 0.4326], ["N", 0.1667, 0.3333, 0.4326], ["N", 0.3333, 0.6667, 0.4326], ["N", 0.3333, 0.1667, 0.4326], ["N", 0.5, 0.5, 0.4326], ["N", 0.6667, 0.8333, 0.4326], ["N", 0.5, 0.0, 0.4326], ["N", 0.6667, 0.3333, 0.4326], ["N", 0.8333, 0.6667, 0.4326], ["N", 0.8333, 0.1667, 0.4326], ["Ga", 0.0, 0.5, 0.3895], ["Ga", 0.1667, 0.8333, 0.3895], ["Ga", 0.0, 0.0, 0.3895], ["Ga", 0.1667, 0.3333, 0.3895], ["Ga", 0.3333, 0.6667, 0.3895], ["Ga", 0.3333, 0.1667, 0.3895], ["Ga", 0.5, 0.5, 0.3895], ["Ga", 0.6667, 0.8333, 0.3895], ["Ga", 0.5, 0.0, 0.3895], ["Ga", 0.6667, 0.3333, 0.3895], ["Ga", 0.8333, 0.6667, 0.3895], ["Ga", 0.8333, 0.1667, 0.3895], ["N", 0.1667, 0.6667, 0.3754], ["N", 0.3333, 1.0, 0.3754], ["N", 0.1667, 0.1667, 0.3754], ["N", 0.3333, 0.5, 0.3754], ["N", 0.5, 0.8333, 0.3754], ["N", 0.5, 0.3333, 0.3754], ["N", 0.6667, 0.6667, 0.3754], ["N", 0.8333, 1.0, 0.3754], ["N", 0.6667, 0.1667, 0.3754], ["N", 0.8333, 0.5, 0.3754], ["N", 0.0, 0.8333, 0.3754], ["N", 1.0, 0.3333, 0.3754], ["H", 0.3333, 1.0, 0.3529], ["H", 0.1667, 0.1667, 0.3529], ["H", 0.3333, 0.5, 0.3529], ["H", 0.5, 0.8333, 0.3529], ["H", 0.6667, 0.6667, 0.3529], ["H", 0.6667, 0.1667, 0.3529], ["H", 0.8333, 0.5, 0.3529], ["H", 0.0, 0.8333, 0.3529], ["H", 1.0, 0.3333, 0.3529], ["Ga", 0.993, 0.5006, 0.9996], ["Ga", 0.1607, 0.8338, 0.0014], ["Ga", 0.992, 0.9927, 0.0017], ["Ga", 0.1579, 0.3298, 0.0003], ["Ga", 0.3256, 0.667, 0.9992], ["Ga", 0.3284, 0.1645, 0.9995], ["Ga", 0.4904, 0.4946, 0.9974], ["Ga", 0.659, 0.8305, 0.009], ["Ga", 0.4943, 0.0001, 0.0024], ["Ga", 0.6628, 0.3276, 0.9981], ["Ga", 0.8234, 0.6658, 0.9991], ["Ga", 0.8237, 0.1614, 0.0007], ["N", 0.161, 0.6655, 0.0143], ["N", 0.3268, 0.9997, 0.0151], ["N", 0.16, 0.1639, 0.014], ["N", 0.3268, 0.4988, 0.0128], ["N", 0.4919, 0.8297, 0.0153], ["N", 0.4967, 0.3329, 0.0129], ["N", 0.6551, 0.6606, 0.014], ["N", 0.8271, 0.9969, 0.0156], ["N", 0.6615, 0.1648, 0.0154], ["N", 0.8248, 0.4986, 0.0133], ["N", 0.9918, 0.8276, 0.0153], ["N", 0.9922, 0.3315, 0.0137], ["Ga", 0.1657, 0.6662, 0.0572], ["Ga", 0.3321, 0.0004, 0.0577], ["Ga", 0.1668, 0.1668, 0.0571], ["Ga", 0.3331, 0.5, 0.0565], ["Ga", 0.4969, 0.8327, 0.0587], ["Ga", 0.5001, 0.3333, 0.0563], ["Ga", 0.6655, 0.6633, 0.0579], ["Ga", 0.8346, 0.0017, 0.0587], ["Ga", 0.6665, 0.1675, 0.0577], ["Ga", 0.8321, 0.4994, 0.0565], ["Ga", 0.9991, 0.8321, 0.0577], ["Ga", 0.9995, 0.3338, 0.057], ["N", 0.0, 0.5, 0.0714], ["N", 0.1667, 0.8333, 0.0714], ["N", 0.0, 0.0, 0.0714], ["N", 0.1667, 0.3333, 0.0714], ["N", 0.3333, 0.6667, 0.0714], ["N", 0.3333, 0.1667, 0.0714], ["N", 0.5, 0.5, 0.0714], ["N", 0.6667, 0.8333, 0.0714], ["N", 0.5, 0.0, 0.0714], ["N", 0.6667, 0.3333, 0.0714], ["N", 0.8333, 0.6667, 0.0714], ["N", 0.8333, 0.1667, 0.0714], ["Ga", 0.0, 0.5, 0.1145], ["Ga", 0.1667, 0.8333, 0.1145], ["Ga", 0.0, 0.0, 0.1145], ["Ga", 0.1667, 0.3333, 0.1145], ["Ga", 0.3333, 0.6667, 0.1145], ["Ga", 0.3333, 0.1667, 0.1145], ["Ga", 0.5, 0.5, 0.1145], ["Ga", 0.6667, 0.8333, 0.1145], ["Ga", 0.5, 0.0, 0.1145], ["Ga", 0.6667, 0.3333, 0.1145], ["Ga", 0.8333, 0.6667, 0.1145], ["Ga", 0.8333, 0.1667, 0.1145], ["N", 0.1667, 0.6667, 0.1286], ["N", 0.3333, 1.0, 0.1286], ["N", 0.1667, 0.1667, 0.1286], ["N", 0.3333, 0.5, 0.1286], ["N", 0.5, 0.8333, 0.1286], ["N", 0.5, 0.3333, 0.1286], ["N", 0.6667, 0.6667, 0.1286], ["N", 0.8333, 1.0, 0.1286], ["N", 0.6667, 0.1667, 0.1286], ["N", 0.8333, 0.5, 0.1286], ["N", 0.0, 0.8333, 0.1286], ["N", 1.0, 0.3333, 0.1286], ["Ga", 0.1667, 0.6667, 0.1718], ["Ga", 0.3333, 1.0, 0.1718], ["Ga", 0.1667, 0.1667, 0.1718], ["Ga", 0.3333, 0.5, 0.1718], ["Ga", 0.5, 0.8333, 0.1718], ["Ga", 0.5, 0.3333, 0.1718], ["Ga", 0.6667, 0.6667, 0.1718], ["Ga", 0.8333, 1.0, 0.1718], ["Ga", 0.6667, 0.1667, 0.1718], ["Ga", 0.8333, 0.5, 0.1718], ["Ga", 0.0, 0.8333, 0.1718], ["Ga", 1.0, 0.3333, 0.1718], ["N", 0.0, 0.5, 0.1859], ["N", 0.1667, 0.8333, 0.1859], ["N", 0.0, 0.0, 0.1859], ["N", 0.1667, 0.3333, 0.1859], ["N", 0.3333, 0.6667, 0.1859], ["N", 0.3333, 0.1667, 0.1859], ["N", 0.5, 0.5, 0.1859], ["N", 0.6667, 0.8333, 0.1859], ["N", 0.5, 0.0, 0.1859], ["N", 0.6667, 0.3333, 0.1859], ["N", 0.8333, 0.6667, 0.1859], ["N", 0.8333, 0.1667, 0.1859], ["Ga", 0.0, 0.5, 0.229], ["Ga", 0.1667, 0.8333, 0.229], ["Ga", 0.0, 0.0, 0.229], ["Ga", 0.1667, 0.3333, 0.229], ["Ga", 0.3333, 0.6667, 0.229], ["Ga", 0.3333, 0.1667, 0.229], ["Ga", 0.5, 0.5, 0.229], ["Ga", 0.6667, 0.8333, 0.229], ["Ga", 0.5, 0.0, 0.229], ["Ga", 0.6667, 0.3333, 0.229], ["Ga", 0.8333, 0.6667, 0.229], ["Ga", 0.8333, 0.1667, 0.229], ["N", 0.1667, 0.6667, 0.2431], ["N", 0.3333, 1.0, 0.2431], ["N", 0.1667, 0.1667, 0.2431], ["N", 0.3333, 0.5, 0.2431], ["N", 0.5, 0.8333, 0.2431], ["N", 0.5, 0.3333, 0.2431], ["N", 0.6667, 0.6667, 0.2431], ["N", 0.8333, 1.0, 0.2431], ["N", 0.6667, 0.1667, 0.2431], ["N", 0.8333, 0.5, 0.2431], ["N", 0.0, 0.8333, 0.2431], ["N", 1.0, 0.3333, 0.2431], ["H", 0.3333, 1.0, 0.2656], ["H", 0.1667, 0.1667, 0.2656], ["H", 0.3333, 0.5, 0.2656], ["H", 0.5, 0.8333, 0.2656], ["H", 0.6667, 0.6667, 0.2656], ["H", 0.6667, 0.1667, 0.2656], ["H", 0.8333, 0.5, 0.2656], ["H", 0.0, 0.8333, 0.2656], ["H", 1.0, 0.3333, 0.2656], ["Lu", 0.6977, 0.6762, 0.6852], ["O", 0.9489, 0.0933, 0.9107], ["O", 0.4815, 0.9786, 0.9632], ["O", 0.5043, 0.3527, 0.8854], ["O", 0.3959, 0.6092, 0.8936], ["O", 0.8113, 0.6861, 0.9594], ["O", 0.0855, 0.1244, 0.8316], ["Lu", 0.4494, 0.484, 0.8606], ["Y", 0.1838, 0.6909, 0.6838], ["Lu", 0.0694, 0.281, 0.8057], ["Lu", 0.5412, 0.8142, 0.8729], ["O", 0.1229, 0.4053, 0.9032], ["Y", 0.8401, 0.3899, 0.6843], ["O", 0.4958, 0.4702, 0.8159], ["O", 0.1905, 0.3449, 0.6555], ["O", 0.2063, 0.0187, 0.7754], ["O", 0.8539, 0.79, 0.7204], ["Y", 0.7324, 0.1966, 0.7487], ["O", 0.3599, 0.1765, 0.6629], ["Lu", 0.3146, 0.5129, 0.9348], ["Y", 0.0562, 0.213, 0.8722], ["O", 0.4289, 0.3031, 0.7326], ["O", 0.667, 0.3276, 0.6561], ["O", 0.3527, 0.7526, 0.8458], ["Lu", 0.1825, 0.8323, 0.7519], ["O", 0.1504, 0.7146, 0.9042], ["O", 0.3506, 0.8442, 0.7188], ["Lu", 0.0332, 0.2238, 0.6853], ["O", 0.8765, 0.7172, 0.6596], ["O", 0.9824, 0.5058, 0.9589], ["O", 0.6312, 0.8997, 0.9149], ["O", 0.1461, 0.3249, 0.9589], ["O", 0.1962, 0.9742, 0.7165], ["O", 0.3357, 0.6648, 0.6593], ["O", 0.4877, 0.1703, 0.8342], ["O", 0.6801, 0.9636, 0.7307], ["O", 0.8994, 0.7286, 0.8313], ["Y", 0.8184, 0.8758, 0.9274], ["Y", 0.0521, 0.9331, 0.8101], ["Lu", 0.9377, 0.5518, 0.8089], ["O", 0.7779, 0.2596, 0.9026], ["O", 0.676, 0.8365, 0.6614], ["Y", 0.5027, 0.319, 0.9333], ["O", 0.886, 0.2099, 0.8383], ["Lu", 0.0232, 0.9037, 0.6862], ["O", 0.0882, 0.4866, 0.7933], ["O", 0.0567, 0.6152, 0.725], ["O", 0.0332, 0.5826, 0.8503], ["O", 0.4723, 0.4823, 0.9561], ["Lu", 0.3117, 0.6234, 0.8059], ["Lu", 0.3553, 0.5077, 0.6794], ["O", 0.8875, 0.1573, 0.7749], ["Lu", 0.6356, 0.0879, 0.9309], ["Lu", 0.9793, 0.6821, 0.9378], ["O", 0.7326, 0.4976, 0.7046], ["Lu", 0.1943, 0.5783, 0.8731], ["O", 0.2268, 0.1948, 0.8953], ["O", 0.6073, 0.0028, 0.8467], ["O", 0.5594, 0.7852, 0.7968], ["O", 0.1543, 0.8344, 0.9607], ["Lu", 0.3755, 0.0217, 0.6891], ["O", 0.3207, 0.1694, 0.959], ["O", 0.8081, 0.141, 0.9609], ["Lu", 0.2185, 0.162, 0.7429], ["O", 0.6196, 0.696, 0.8553], ["Y", 0.1085, 0.4515, 0.7451], ["O", 0.4349, 0.0526, 0.9064], ["Y", 0.6618, 0.0075, 0.6827], ["O", 0.526, 0.4972, 0.6594], ["O", 0.7806, 0.3989, 0.7688], ["O", 0.7444, 0.4117, 0.8291], ["Y", 0.9493, 0.3225, 0.9342], ["O", 0.8402, 0.1865, 0.6607], ["Lu", 0.353, 0.1285, 0.8724], ["O", 0.6523, 0.2971, 0.9581], ["O", 0.929, 0.7876, 0.904], ["O", 0.4889, 0.9774, 0.6575], ["O", 0.5849, 0.0521, 0.7841], ["O", 0.6561, 0.5665, 0.7705], ["Lu", 0.0353, 0.7608, 0.8677], ["O", 0.5944, 0.1665, 0.7076], ["Lu", 0.4438, 0.4906, 0.7522], ["Y", 0.5816, 0.3426, 0.7989], ["O", 0.9173, 0.2967, 0.7176], ["O", 0.2106, 0.9356, 0.8466], ["O", 0.3104, 0.8108, 0.7856], ["O", 0.3231, 0.6773, 0.9583], ["O", 0.9742, 0.9791, 0.962], ["Lu", 0.6912, 0.6903, 0.8112], ["O", 0.5163, 0.6052, 0.7133], ["O", 0.0209, 0.5165, 0.6588], ["O", 0.2167, 0.3225, 0.7709], ["O", 0.211, 0.3902, 0.7127], ["O", 0.0097, 0.0443, 0.6587], ["Lu", 0.4794, 0.835, 0.7549], ["O", 0.8447, 0.9019, 0.7929], ["O", 0.2324, 0.4414, 0.8419], ["O", 0.1806, 0.8616, 0.6614], ["Lu", 0.8545, 0.956, 0.7468], ["Lu", 0.134, 0.1425, 0.938], ["Lu", 0.7389, 0.0186, 0.8088], ["O", 0.3399, 0.61, 0.759], ["Lu", 0.8313, 0.5948, 0.7448], ["O", 0.9933, 0.7229, 0.7767], ["Y", 0.7145, 0.2386, 0.8569], ["Lu", 0.4125, 0.9538, 0.8216], ["O", 0.0224, 0.081, 0.7191], ["Lu", 0.5332, 0.337, 0.6888], ["Lu", 0.318, 0.8534, 0.9343]]}, "structure_after_r2scan": {"lattice_angstrom": [[9.567, 5.524, 0.0], [-9.567, 5.524, 0.0], [0.0, 0.0, 45.365]], "sites_fractional": [["Ga", 0.0063, 0.5044, 0.6163], ["Ga", 0.1719, 0.8375, 0.6192], ["Ga", 0.0049, 0.0095, 0.619], ["Ga", 0.1774, 0.3368, 0.6168], ["Ga", 0.3415, 0.669, 0.6187], ["Ga", 0.3382, 0.1686, 0.6202], ["Ga", 0.5078, 0.5023, 0.6186], ["Ga", 0.6727, 0.8374, 0.62], ["Ga", 0.5038, 0.0007, 0.6168], ["Ga", 0.671, 0.3352, 0.6165], ["Ga", 0.843, 0.6741, 0.6199], ["Ga", 0.8392, 0.1729, 0.617], ["N", 0.1752, 0.673, 0.6045], ["N", 0.3371, 0.0024, 0.6045], ["N", 0.1739, 0.1683, 0.6039], ["N", 0.3431, 0.5046, 0.6039], ["N", 0.5064, 0.8343, 0.6042], ["N", 0.5027, 0.3349, 0.6043], ["N", 0.6737, 0.6711, 0.6055], ["N", 0.8365, 0.0035, 0.6044], ["N", 0.6708, 0.1682, 0.6033], ["N", 0.8385, 0.5061, 0.604], ["N", 0.0072, 0.8412, 0.6051], ["N", 0.0083, 0.3374, 0.6037], ["Ga", 0.1686, 0.6684, 0.5614], ["Ga", 0.3333, 0.0005, 0.5616], ["Ga", 0.1678, 0.1662, 0.5614], ["Ga", 0.335, 0.5009, 0.5612], ["Ga", 0.5011, 0.833, 0.5615], ["Ga", 0.4993, 0.3332, 0.5615], ["Ga", 0.6677, 0.6675, 0.562], ["Ga", 0.8334, 0.9998, 0.5615], ["Ga", 0.6671, 0.1666, 0.5608], ["Ga", 0.8339, 0.5015, 0.5612], ["Ga", 0.0011, 0.8346, 0.5619], ["Ga", 0.0011, 0.3336, 0.5609], ["N", 0.0, 0.5, 0.5471], ["N", 0.1667, 0.8333, 0.5471], ["N", 0.0, 0.0, 0.5471], ["N", 0.1667, 0.3333, 0.5471], ["N", 0.3333, 0.6667, 0.5471], ["N", 0.3333, 0.1667, 0.5471], ["N", 0.5, 0.5, 0.5471], ["N", 0.6667, 0.8333, 0.5471], ["N", 0.5, 0.0, 0.5471], ["N", 0.6667, 0.3333, 0.5471], ["N", 0.8333, 0.6667, 0.5471], ["N", 0.8333, 0.1667, 0.5471], ["Ga", 0.0, 0.5, 0.504], ["Ga", 0.1667, 0.8333, 0.504], ["Ga", 0.0, 0.0, 0.504], ["Ga", 0.1667, 0.3333, 0.504], ["Ga", 0.3333, 0.6667, 0.504], ["Ga", 0.3333, 0.1667, 0.504], ["Ga", 0.5, 0.5, 0.504], ["Ga", 0.6667, 0.8333, 0.504], ["Ga", 0.5, 0.0, 0.504], ["Ga", 0.6667, 0.3333, 0.504], ["Ga", 0.8333, 0.6667, 0.504], ["Ga", 0.8333, 0.1667, 0.504], ["N", 0.1667, 0.6667, 0.4899], ["N", 0.3333, 1.0, 0.4899], ["N", 0.1667, 0.1667, 0.4899], ["N", 0.3333, 0.5, 0.4899], ["N", 0.5, 0.8333, 0.4899], ["N", 0.5, 0.3333, 0.4899], ["N", 0.6667, 0.6667, 0.4899], ["N", 0.8333, 1.0, 0.4899], ["N", 0.6667, 0.1667, 0.4899], ["N", 0.8333, 0.5, 0.4899], ["N", 0.0, 0.8333, 0.4899], ["N", 1.0, 0.3333, 0.4899], ["Ga", 0.1667, 0.6667, 0.4467], ["Ga", 0.3333, 1.0, 0.4467], ["Ga", 0.1667, 0.1667, 0.4467], ["Ga", 0.3333, 0.5, 0.4467], ["Ga", 0.5, 0.8333, 0.4467], ["Ga", 0.5, 0.3333, 0.4467], ["Ga", 0.6667, 0.6667, 0.4467], ["Ga", 0.8333, 1.0, 0.4467], ["Ga", 0.6667, 0.1667, 0.4467], ["Ga", 0.8333, 0.5, 0.4467], ["Ga", 0.0, 0.8333, 0.4467], ["Ga", 1.0, 0.3333, 0.4467], ["N", 0.0, 0.5, 0.4326], ["N", 0.1667, 0.8333, 0.4326], ["N", 0.0, 0.0, 0.4326], ["N", 0.1667, 0.3333, 0.4326], ["N", 0.3333, 0.6667, 0.4326], ["N", 0.3333, 0.1667, 0.4326], ["N", 0.5, 0.5, 0.4326], ["N", 0.6667, 0.8333, 0.4326], ["N", 0.5, 0.0, 0.4326], ["N", 0.6667, 0.3333, 0.4326], ["N", 0.8333, 0.6667, 0.4326], ["N", 0.8333, 0.1667, 0.4326], ["Ga", 0.0, 0.5, 0.3895], ["Ga", 0.1667, 0.8333, 0.3895], ["Ga", 0.0, 0.0, 0.3895], ["Ga", 0.1667, 0.3333, 0.3895], ["Ga", 0.3333, 0.6667, 0.3895], ["Ga", 0.3333, 0.1667, 0.3895], ["Ga", 0.5, 0.5, 0.3895], ["Ga", 0.6667, 0.8333, 0.3895], ["Ga", 0.5, 0.0, 0.3895], ["Ga", 0.6667, 0.3333, 0.3895], ["Ga", 0.8333, 0.6667, 0.3895], ["Ga", 0.8333, 0.1667, 0.3895], ["N", 0.1667, 0.6667, 0.3754], ["N", 0.3333, 1.0, 0.3754], ["N", 0.1667, 0.1667, 0.3754], ["N", 0.3333, 0.5, 0.3754], ["N", 0.5, 0.8333, 0.3754], ["N", 0.5, 0.3333, 0.3754], ["N", 0.6667, 0.6667, 0.3754], ["N", 0.8333, 1.0, 0.3754], ["N", 0.6667, 0.1667, 0.3754], ["N", 0.8333, 0.5, 0.3754], ["N", 0.0, 0.8333, 0.3754], ["N", 1.0, 0.3333, 0.3754], ["H", 0.3333, 1.0, 0.3529], ["H", 0.1667, 0.1667, 0.3529], ["H", 0.3333, 0.5, 0.3529], ["H", 0.5, 0.8333, 0.3529], ["H", 0.6667, 0.6667, 0.3529], ["H", 0.6667, 0.1667, 0.3529], ["H", 0.8333, 0.5, 0.3529], ["H", 0.0, 0.8333, 0.3529], ["H", 1.0, 0.3333, 0.3529], ["Ga", 0.9946, 0.5008, 0.9991], ["Ga", 0.1619, 0.8341, 0.0009], ["Ga", 0.9944, 0.9934, 0.0013], ["Ga", 0.1595, 0.3302, 0.0001], ["Ga", 0.327, 0.6672, 0.9995], ["Ga", 0.3309, 0.1658, 0.9989], ["Ga", 0.4921, 0.4966, 0.998], ["Ga", 0.6608, 0.8315, 0.0085], ["Ga", 0.4952, 0.0005, 0.002], ["Ga", 0.6654, 0.3282, 0.9984], ["Ga", 0.8253, 0.6662, 0.9987], ["Ga", 0.825, 0.1613, 0.0004], ["N", 0.1621, 0.666, 0.0142], ["N", 0.3277, 0.0003, 0.0148], ["N", 0.1624, 0.1647, 0.0138], ["N", 0.3277, 0.4991, 0.0131], ["N", 0.4935, 0.8305, 0.0152], ["N", 0.4985, 0.3339, 0.013], ["N", 0.6576, 0.662, 0.0141], ["N", 0.8295, 0.9975, 0.0154], ["N", 0.6627, 0.1643, 0.0154], ["N", 0.8273, 0.4995, 0.0133], ["N", 0.9934, 0.8281, 0.015], ["N", 0.9936, 0.3318, 0.0135], ["Ga", 0.1656, 0.6663, 0.057], ["Ga", 0.332, 0.0005, 0.0574], ["Ga", 0.167, 0.1669, 0.0569], ["Ga", 0.3329, 0.4999, 0.0566], ["Ga", 0.4972, 0.8329, 0.0584], ["Ga", 0.5002, 0.3331, 0.0562], ["Ga", 0.6658, 0.6636, 0.0578], ["Ga", 0.8349, 0.0018, 0.0585], ["Ga", 0.6665, 0.1673, 0.0576], ["Ga", 0.8324, 0.4996, 0.0564], ["Ga", 0.9992, 0.8321, 0.0574], ["Ga", 0.9995, 0.3339, 0.0567], ["N", 0.0, 0.5, 0.0714], ["N", 0.1667, 0.8333, 0.0714], ["N", 0.0, 0.0, 0.0714], ["N", 0.1667, 0.3333, 0.0714], ["N", 0.3333, 0.6667, 0.0714], ["N", 0.3333, 0.1667, 0.0714], ["N", 0.5, 0.5, 0.0714], ["N", 0.6667, 0.8333, 0.0714], ["N", 0.5, 0.0, 0.0714], ["N", 0.6667, 0.3333, 0.0714], ["N", 0.8333, 0.6667, 0.0714], ["N", 0.8333, 0.1667, 0.0714], ["Ga", 0.0, 0.5, 0.1145], ["Ga", 0.1667, 0.8333, 0.1145], ["Ga", 0.0, 0.0, 0.1145], ["Ga", 0.1667, 0.3333, 0.1145], ["Ga", 0.3333, 0.6667, 0.1145], ["Ga", 0.3333, 0.1667, 0.1145], ["Ga", 0.5, 0.5, 0.1145], ["Ga", 0.6667, 0.8333, 0.1145], ["Ga", 0.5, 0.0, 0.1145], ["Ga", 0.6667, 0.3333, 0.1145], ["Ga", 0.8333, 0.6667, 0.1145], ["Ga", 0.8333, 0.1667, 0.1145], ["N", 0.1667, 0.6667, 0.1286], ["N", 0.3333, 1.0, 0.1286], ["N", 0.1667, 0.1667, 0.1286], ["N", 0.3333, 0.5, 0.1286], ["N", 0.5, 0.8333, 0.1286], ["N", 0.5, 0.3333, 0.1286], ["N", 0.6667, 0.6667, 0.1286], ["N", 0.8333, 1.0, 0.1286], ["N", 0.6667, 0.1667, 0.1286], ["N", 0.8333, 0.5, 0.1286], ["N", 0.0, 0.8333, 0.1286], ["N", 1.0, 0.3333, 0.1286], ["Ga", 0.1667, 0.6667, 0.1718], ["Ga", 0.3333, 1.0, 0.1718], ["Ga", 0.1667, 0.1667, 0.1718], ["Ga", 0.3333, 0.5, 0.1718], ["Ga", 0.5, 0.8333, 0.1718], ["Ga", 0.5, 0.3333, 0.1718], ["Ga", 0.6667, 0.6667, 0.1718], ["Ga", 0.8333, 1.0, 0.1718], ["Ga", 0.6667, 0.1667, 0.1718], ["Ga", 0.8333, 0.5, 0.1718], ["Ga", 0.0, 0.8333, 0.1718], ["Ga", 1.0, 0.3333, 0.1718], ["N", 0.0, 0.5, 0.1859], ["N", 0.1667, 0.8333, 0.1859], ["N", 0.0, 0.0, 0.1859], ["N", 0.1667, 0.3333, 0.1859], ["N", 0.3333, 0.6667, 0.1859], ["N", 0.3333, 0.1667, 0.1859], ["N", 0.5, 0.5, 0.1859], ["N", 0.6667, 0.8333, 0.1859], ["N", 0.5, 0.0, 0.1859], ["N", 0.6667, 0.3333, 0.1859], ["N", 0.8333, 0.6667, 0.1859], ["N", 0.8333, 0.1667, 0.1859], ["Ga", 0.0, 0.5, 0.229], ["Ga", 0.1667, 0.8333, 0.229], ["Ga", 0.0, 0.0, 0.229], ["Ga", 0.1667, 0.3333, 0.229], ["Ga", 0.3333, 0.6667, 0.229], ["Ga", 0.3333, 0.1667, 0.229], ["Ga", 0.5, 0.5, 0.229], ["Ga", 0.6667, 0.8333, 0.229], ["Ga", 0.5, 0.0, 0.229], ["Ga", 0.6667, 0.3333, 0.229], ["Ga", 0.8333, 0.6667, 0.229], ["Ga", 0.8333, 0.1667, 0.229], ["N", 0.1667, 0.6667, 0.2431], ["N", 0.3333, 1.0, 0.2431], ["N", 0.1667, 0.1667, 0.2431], ["N", 0.3333, 0.5, 0.2431], ["N", 0.5, 0.8333, 0.2431], ["N", 0.5, 0.3333, 0.2431], ["N", 0.6667, 0.6667, 0.2431], ["N", 0.8333, 1.0, 0.2431], ["N", 0.6667, 0.1667, 0.2431], ["N", 0.8333, 0.5, 0.2431], ["N", 0.0, 0.8333, 0.2431], ["N", 1.0, 0.3333, 0.2431], ["H", 0.3333, 1.0, 0.2656], ["H", 0.1667, 0.1667, 0.2656], ["H", 0.3333, 0.5, 0.2656], ["H", 0.5, 0.8333, 0.2656], ["H", 0.6667, 0.6667, 0.2656], ["H", 0.6667, 0.1667, 0.2656], ["H", 0.8333, 0.5, 0.2656], ["H", 0.0, 0.8333, 0.2656], ["H", 1.0, 0.3333, 0.2656], ["Lu", 0.6878, 0.6799, 0.6866], ["O", 0.9511, 0.1007, 0.911], ["O", 0.48, 0.9797, 0.9629], ["O", 0.5015, 0.3518, 0.8875], ["O", 0.3978, 0.6162, 0.8939], ["O", 0.8115, 0.6814, 0.9589], ["O", 0.0618, 0.1143, 0.8295], ["Lu", 0.4519, 0.4846, 0.8615], ["Y", 0.1795, 0.6595, 0.6847], ["Lu", 0.0986, 0.2956, 0.8048], ["Lu", 0.5437, 0.8184, 0.8729], ["O", 0.1274, 0.4058, 0.9027], ["Y", 0.8443, 0.4156, 0.6855], ["O", 0.5085, 0.4585, 0.8197], ["O", 0.2027, 0.3346, 0.6564], ["O", 0.2207, 0.0231, 0.775], ["O", 0.8544, 0.8006, 0.7203], ["Y", 0.7088, 0.1898, 0.7477], ["O", 0.3585, 0.1633, 0.6607], ["Lu", 0.3159, 0.5143, 0.9346], ["Y", 0.0589, 0.2141, 0.8715], ["O", 0.3833, 0.3478, 0.7188], ["O", 0.6732, 0.3306, 0.6563], ["O", 0.3593, 0.7583, 0.8441], ["Lu", 0.1946, 0.8409, 0.7516], ["O", 0.1498, 0.7114, 0.9037], ["O", 0.336, 0.8276, 0.7164], ["Lu", 0.027, 0.2298, 0.6835], ["O", 0.8624, 0.7061, 0.6602], ["O", 0.986, 0.504, 0.9584], ["O", 0.6378, 0.9009, 0.9151], ["O", 0.1505, 0.326, 0.9587], ["O", 0.1937, 0.9752, 0.7159], ["O", 0.3417, 0.6524, 0.6592], ["O", 0.4953, 0.1719, 0.8374], ["O", 0.6751, 0.9704, 0.7311], ["O", 0.9029, 0.7313, 0.8301], ["Y", 0.8239, 0.8807, 0.9271], ["Y", 0.0536, 0.9331, 0.8083], ["Lu", 0.9418, 0.5546, 0.8083], ["O", 0.7768, 0.2611, 0.9035], ["O", 0.6812, 0.846, 0.6615], ["Y", 0.5156, 0.3352, 0.9347], ["O", 0.8991, 0.227, 0.8395], ["Lu", 0.0202, 0.8897, 0.6847], ["O", 0.0887, 0.4872, 0.7945], ["O", 0.0198, 0.6027, 0.7215], ["O", 0.0393, 0.5889, 0.8496], ["O", 0.4756, 0.4895, 0.9568], ["Lu", 0.3116, 0.6351, 0.8025], ["Lu", 0.3475, 0.4941, 0.685], ["O", 0.9104, 0.1808, 0.7734], ["Lu", 0.6362, 0.0857, 0.9308], ["Lu", 0.9806, 0.6791, 0.9369], ["O", 0.7122, 0.4989, 0.7062], ["Lu", 0.1979, 0.5794, 0.8719], ["O", 0.2203, 0.1811, 0.8938], ["O", 0.6225, 0.0035, 0.8456], ["O", 0.5301, 0.7191, 0.7871], ["O", 0.1553, 0.8318, 0.9601], ["Lu", 0.3637, 0.0029, 0.6868], ["O", 0.3287, 0.1768, 0.9583], ["O", 0.8095, 0.1382, 0.9608], ["Lu", 0.2255, 0.1626, 0.7407], ["O", 0.6176, 0.6988, 0.8539], ["Y", 0.0511, 0.4365, 0.7456], ["O", 0.4388, 0.032, 0.9042], ["Y", 0.6742, 0.0204, 0.6822], ["O", 0.5237, 0.5022, 0.6605], ["O", 0.8141, 0.4098, 0.7658], ["O", 0.7544, 0.4091, 0.829], ["Y", 0.952, 0.3192, 0.9336], ["O", 0.8445, 0.1866, 0.658], ["Lu", 0.3566, 0.1213, 0.8738], ["O", 0.6575, 0.2988, 0.9585], ["O", 0.9324, 0.7904, 0.9037], ["O", 0.5012, 0.9837, 0.6571], ["O", 0.6144, 0.0975, 0.7906], ["O", 0.6537, 0.5412, 0.772], ["Lu", 0.0392, 0.7655, 0.8669], ["O", 0.5531, 0.1629, 0.7115], ["Lu", 0.4429, 0.4994, 0.7559], ["Y", 0.5884, 0.335, 0.8009], ["O", 0.8748, 0.2696, 0.7142], ["O", 0.212, 0.941, 0.8454], ["O", 0.3398, 0.8265, 0.782], ["O", 0.3252, 0.6761, 0.9587], ["O", 0.9814, 0.9808, 0.9615], ["Lu", 0.6871, 0.6836, 0.8102], ["O", 0.515, 0.6467, 0.7179], ["O", 0.0119, 0.5153, 0.6563], ["O", 0.2483, 0.3159, 0.7733], ["O", 0.1526, 0.4475, 0.7038], ["O", 0.0079, 0.0377, 0.6594], ["Lu", 0.4685, 0.788, 0.7446], ["O", 0.836, 0.9022, 0.7915], ["O", 0.2376, 0.4372, 0.8421], ["O", 0.1745, 0.8417, 0.6612], ["Lu", 0.8574, 0.9719, 0.7461], ["Lu", 0.1392, 0.1446, 0.9374], ["Lu", 0.7774, 0.0561, 0.81], ["O", 0.2949, 0.5786, 0.7556], ["Lu", 0.8345, 0.6028, 0.7441], ["O", 0.0052, 0.7297, 0.7761], ["Y", 0.719, 0.2392, 0.8577], ["Lu", 0.4291, 0.9633, 0.8203], ["O", 0.0333, 0.1097, 0.721], ["Lu", 0.5238, 0.327, 0.6866], ["Lu", 0.3186, 0.8458, 0.9337]]}, "definitions": "The barrier for holes is the channel's valence edge less the insulator's, and that for electrons is the insulator's conduction edge less the channel's. By our own rule, the glass's valence edge passes over one filled level for every 20 anions, which in oxides usually puts it 0.2 to 0.7 eV under the highest, and with nitrogen can put it further. Its conduction edge passes over up to as many empty levels that are spread over fewer than ten atoms.", "run_times": ["r²SCAN and HSE06 on the channel's crystal (4 atoms): 11 s on 16 vCPUs (Intel Xeon).", "melt, quench and vibrations of the glass with PET-MAD, 6 runs (100 atoms): 1,653 to 2,223 s each on 4 vCPUs (AMD EPYC).", "r²SCAN relaxation of the glass in the DFT code, 6 runs (100 atoms): 306 to 898 s each on 16 vCPUs (AMD EPYC, Intel Xeon).", "levels of the glass in the DFT code, once with HSE06 and twice with dielectric-dependent PBE0, 6 runs (100 atoms): 467 to 978 s each on 16 vCPUs (AMD EPYC, Intel Xeon).", "melt and quench of the insulator on the channel with PET-MAD, 10 runs (277 atoms): 701 to 1,663 s each on 16 vCPUs (AMD EPYC, Intel Xeon).", "r²SCAN relaxation of the stack in the DFT code, 10 runs (367 atoms): 334 to 920 s each on 16 vCPUs (AMD EPYC, Intel Xeon)."]}